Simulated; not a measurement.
{"reaction": "GaH2(OMe) → GaH + MeOH", "what": "Reductive elimination of H–OMe from dihydrido(methoxo)gallium, in the gas", "ligands": {"OMe": "methoxo"}, "about": "Each species is calculated as one uncharged molecule in vacuum, in its lowest form found, whatever its form in a real solid, liquid or vapour. Molecules are chosen to fill series, and some have never been made.", "series": ["Reductive elimination of H–OMe from MH2(OMe), in the gas", "Reductive elimination of H–X from GaH2X, in the gas"], "method": {"program": "The DFT code, in Gaussian basis sets, with all electrons and scalar relativity (X2C).", "structures": "Shapes, conformers and spins were searched with the learned potential OrbMol-v2. The lowest few of each spin were then relaxed in PBE0-D3(BJ), which also gave the harmonic vibrations. That used x2c-TZVPPall on C and H, and the energies' basis on other atoms.", "energies": "Single points on those structures, each with a search for lower electronic states, in x2c-TZVPPall (quadruple zeta from K on) with added diffuse functions, and with no counterpoise correction. Open shells are unrestricted, and so is a singlet where that lowers it. Each species has the spin that is lowest in ωB97M-V, which is the main method. ωB97M(2) is a double hybrid.", "CCSD(T)": "On restricted Hartree–Fock orbitals, in x2c-TZVPPall, plus MP2's change on going to x2c-QZVPPall with added diffuse functions. Hf to Hg instead have cc-pwCVTZ-PP and cc-pwCVQZ-PP, with core potentials. The valence is correlated, with any shells just under it, and the rest is frozen. It isn't extrapolated to a complete basis.", "thermal_terms": "An ideal gas at 1 bar, of rigid rotors with PBE0-D3(BJ)'s unscaled harmonic vibrations. The entropy of modes under about 100 cm⁻¹ is damped by Grimme's formula. Only one conformer counts, so entropies and free energies of floppy molecules are rough. All the methods share these terms, and the spin–orbit shift.", "charges_and_bond_orders": "Intrinsic charges and spin populations come from the DFT code's own form of intrinsic atomic orbitals, and bond orders are Wiberg–Mayer indices in similar orbitals.", "spin_orbit_coupling": "Only degenerate radicals' first-order lowering is counted, from their PBE0 orbitals, or for a free atom from the DFT code's built-in PBE atom."}, "check_against_measurements": "This reaction counts as unchecked, as the check had too few cases like it. On 16 measured enthalpies of reductive elimination (of H2, CH4, SiH4 or a halogen, mostly from groups 13 and 14), ωB97M-V is off by a mean of 11 kJ/mol (3.7%), and passes the marks that were set beforehand.", "check_of_the_search": "Of 139 random reactions that were searched again, with 2.5 times the effort and other random starts, 0 of 263 species and 2 of 32 saddles came out over 4 kJ/mol lower. The largest fall in a barrier was 41 kJ/mol (13%). The reaction enthalpies moved by a mean of 0.1 kJ/mol (0.04%). That leaves out 1 whose repeat hadn't ended.", "products_less_reactants": {"enthalpy_at_298_K_kJ_per_mol": {"ωB97M-V": 121.1, "PBE0-D3(BJ)": 126.7, "r²SCAN-D4": 147.0, "ωB97M(2)": 131.9, "CCSD(T)": 123.5}, "agreement": "The 5 values agree on its sign. They span 26 kJ/mol, or 21% of ωB97M-V's.", "its_parts_kJ_per_mol": {"ωB97M-V electronic energy": 117.6, "spin–orbit shift": 0.0, "PBE0-D3(BJ) zero-point energy": -0.2, "heating to 298 K": 3.7}, "PBE0-D3(BJ)_entropy_at_298_K_J_per_mol_K": 135, "ωB97M-V_Gibbs_energy_at_1_bar_kJ_per_mol": {"298 K": 81, "500 K": 53, "700 K": 26}, "D3(BJ)_dispersion's_part_of_PBE0's_value_kJ_per_mol": 4.0}, "barrier": {"path": "One step, in the reactant's spin, in which a hydrogen moves from the centre to the ligand, which leaves. No other mechanism was searched, and one may be faster.", "search": "It's the lowest found in 16 tries with the learned potential OrbMol-v2, refined in PBE0-D3(BJ). It was followed downhill to both sides in PBE0-D3(BJ) too.", "check_against_measurements": "This reaction counts as unchecked, as the check had too few cases like it. A check on 9 measured activation energies (of β-hydride elimination from alkyls of B, Al and Ga, and of the decay of SiH4, Si2H6 and GeH4) missed its marks, as only 5 gave a saddle in PBE0. With ωB97M-V added for such saddles, 9 of the same cases give one, and ωB97M-V is off by a mean of 10 kJ/mol (6.3%), and most on Si2H6, whose saddle lies under its products. Its changes between like molecules are 83% off, and too few are clear for a verdict.", "from_the_separate_reactants_to_the_saddle_without_tunnelling": {"enthalpy_at_298_K_kJ_per_mol": {"ωB97M-V": 234.4, "PBE0-D3(BJ)": 222.4, "r²SCAN-D4": 216.8, "ωB97M(2)": 239.4, "CCSD(T)": 233.5}, "agreement": "The 5 values agree on its sign. They span 23 kJ/mol, or 10% of ωB97M-V's.", "its_parts_kJ_per_mol": {"ωB97M-V electronic energy": 242.8, "spin–orbit shift": 0.0, "PBE0-D3(BJ) zero-point energy": -8.9, "heating to 298 K": 0.5}, "PBE0-D3(BJ)_entropy_at_298_K_J_per_mol_K": 12, "ωB97M-V_Gibbs_energy_at_1_bar_kJ_per_mol": {"298 K": 231, "500 K": 229, "700 K": 227}, "D3(BJ)_dispersion's_part_of_PBE0's_value_kJ_per_mol": -0.1}, "saddle_in_PBE0-D3(BJ)": {"imaginary_wavenumber_cm⁻¹": 1425, "breaking": [{"bond": "Ga–H", "length_Å": 1.635, "order": 0.68}, {"bond": "Ga–O", "length_Å": 1.983, "order": 0.7}], "forming": [{"bond": "O–H", "length_Å": 1.403, "order": 0.26}], "moving_hydrogen's_intrinsic_charge_e": 0.15, "centre's_intrinsic_charge_e": 0.42, "atoms_Å": "Ga 0.000 0.000 0.000; H 0.022 -1.033 1.267; H 0.628 1.115 -0.927; C 2.510 -0.691 1.655; O 1.379 -1.092 0.915; H 2.242 -0.020 2.480; H 3.216 -0.162 1.004; H 3.011 -1.566 2.078"}}, "rates": {"method": "Transition-state theory for this one path, with no tunnelling or recrossing. It's capped where the step or its reverse would outrun the collisions of hard spheres 5 Å across. It's the forward rate alone, in the high-pressure limit, so a small molecule at a reactor's pressure can be far slower, and a surface far faster. The rates aren't checked against measurements, and an error of 10 kJ/mol changes one 8-fold at 300 °C. The methods share their entropies, whose error can be tenfold too, and isn't in the spread.", "200 °C": {"log10_of_the_rate_per_s": {"ωB97M-V": -12.3, "PBE0-D3(BJ)": -11.0, "r²SCAN-D4": -10.4, "ωB97M(2)": -12.8, "CCSD(T)": -12.2}, "spread_across_methods_in_powers_of_ten": 2.5, "in_ωB97M-V": {"set_by": "the saddle", "ΔH_kJ_per_mol": 234, "log10_of_the_prefactor_of_exp(−ΔH/RT)_per_s": 13.5}}, "300 °C": {"log10_of_the_rate_per_s": {"ωB97M-V": -7.7, "PBE0-D3(BJ)": -6.6, "r²SCAN-D4": -6.1, "ωB97M(2)": -8.2, "CCSD(T)": -7.7}, "spread_across_methods_in_powers_of_ten": 2.1, "in_ωB97M-V": {"set_by": "the saddle", "ΔH_kJ_per_mol": 234, "log10_of_the_prefactor_of_exp(−ΔH/RT)_per_s": 13.6}}, "400 °C": {"log10_of_the_rate_per_s": {"ωB97M-V": -4.5, "PBE0-D3(BJ)": -3.6, "r²SCAN-D4": -3.1, "ωB97M(2)": -4.9, "CCSD(T)": -4.5}, "spread_across_methods_in_powers_of_ten": 1.8, "in_ωB97M-V": {"set_by": "the saddle", "ΔH_kJ_per_mol": 233, "log10_of_the_prefactor_of_exp(−ΔH/RT)_per_s": 13.6}}}, "species": [{"species": "GaH2(OMe)", "name": "dihydrido(methoxo)gallium", "formula": "CH5GaO", "spin": "singlet", "starts_relaxed": {"by the learned potential": 24, "by DFT, until clearly higher": 3}, "in_PBE0-D3(BJ)": {"bonds_to_the_centre": [{"ligand": "H", "count": 1, "distances_Å": {"Ga–H": 1.549}, "bond_order": 0.91, "relaxed_force_constant_N_per_m": 231, "ligand's_intrinsic_charge_e": -0.17}, {"ligand": "H", "count": 1, "distances_Å": {"Ga–H": 1.539}, "bond_order": 0.94, "relaxed_force_constant_N_per_m": 242, "ligand's_intrinsic_charge_e": -0.15}, {"ligand": "OMe", "count": 1, "distances_Å": {"Ga–O": 1.775}, "bond_order": 0.9, "relaxed_force_constant_N_per_m": 376, "ligand's_intrinsic_charge_e": -0.43}], "angles_degrees": {"H–Ga–H": [131], "H–Ga–O": [114, 115]}, "centre's_charge_e": {"intrinsic": 0.75, "Bader": 1.38}, "dipole_moment_D": 1.14, "highest_filled_level_eV": -7.87, "orbital_gap_eV": 6.61, "zero_point_energy_kJ_per_mol": 144.8, "entropy_at_298_K_J_per_mol_K": 303, "strongest_harmonic_infrared_bands_[cm⁻¹,km/mol]": [[623, 196], [722, 108], [1133, 171], [1997, 117], [2045, 139]], "atoms_Å": "Ga 0.000 0.000 0.000; H -0.509 -1.209 0.824; H -0.741 0.952 -0.955; C 2.590 -0.380 0.994; O 1.729 0.363 0.172; H 3.040 0.272 1.749; H 3.400 -0.810 0.395; H 2.083 -1.201 1.516"}}, {"species": "GaH", "name": "gallium monohydride", "formula": "HGa", "spin": "singlet", "spins_tried": ["singlet", "triplet"], "starts_relaxed": {"by the learned potential": 14, "by DFT, until clearly higher": 2}, "in_PBE0-D3(BJ)": {"bonds_to_the_centre": [{"ligand": "H", "count": 1, "distances_Å": {"Ga–H": 1.674}, "bond_order": 0.96, "relaxed_force_constant_N_per_m": 145, "ligand's_intrinsic_charge_e": -0.2}], "centre's_charge_e": {"intrinsic": 0.2, "Bader": 0.51}, "dipole_moment_D": 0.47, "highest_filled_level_eV": -5.97, "orbital_gap_eV": 4.27, "zero_point_energy_kJ_per_mol": 9.4, "entropy_at_298_K_J_per_mol_K": 200, "strongest_harmonic_infrared_bands_[cm⁻¹,km/mol]": [[1572, 852]], "atoms_Å": "Ga 0.000 0.000 0.000; H -1.279 0.527 0.943"}}, {"species": "MeOH", "name": "methanol", "formula": "CH4O", "smiles": "CO", "spin": "singlet"}], "run_times": ["search over shapes, conformers and spins, with the learned potential OrbMol-v2, 3 runs (2 to 8 atoms): 13 to 19 s each on 4 vCPUs (AMD EPYC, Intel Xeon).", "PBE0-D3(BJ) relaxations and vibrations, in the DFT code, 3 runs (2 to 8 atoms): 16 to 187 s each on 4 vCPUs (AMD EPYC).", "single points in four functionals, with PBE0's charges and bond orders, in the DFT code, 4 runs (2 to 8 atoms): 20 to 65 s each on 4 vCPUs (AMD EPYC).", "CCSD(T) in a triple-zeta basis, and MP2 in a quadruple-zeta one, in the DFT code, 2 runs (8 atoms): 20 to 22 s each on 8 vCPUs (AMD EPYC).", "CCSD(T) in a triple-zeta basis, and MP2 in a quadruple-zeta one, in the DFT code, 2 runs (2 to 6 atoms): 5 s each on 4 vCPUs (AMD EPYC).", "search for the saddle point, with the learned potential OrbMol-v2 (8 atoms): 44 s on 4 vCPUs (Intel Xeon).", "PBE0-D3(BJ) saddle search and vibrations, in the DFT code (8 atoms): 145 s on 4 vCPUs (AMD EPYC)."]}